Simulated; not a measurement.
{"formula": "SrIr3Cu2", "space_group": "P6/mmm", "property": "altermagnetism and spin splitting", "method": {"name": "r²SCAN", "program": "dft", "known_error": "Its classing of a given order agreed with a second analysis for all 137 antiferromagnets in our tests, so it is as sure as the calculated order and structure."}, "notes": ["The values leave out spin–orbit coupling.", "The remaining notes are on the crystal's structure and ground state.", "The magnetic orders were compared without spin–orbit coupling, which is strong on Ir, and can change which is lowest."], "caution": "The crystal's structure or ground state is in some doubt; see the notes after the results.", "structure": {"cell": {"a": 5.305, "c": 4.124}, "sites": [["Sr", "1a", 0, 0, 0], ["Ir", "3g", 0.5, 0, 0.5], ["Cu", "2c", "1/3", "2/3", 0]], "relaxed_in": "r²SCAN", "starting_structure": "a calculated one from the Alexandria database"}, "values": {"is_altermagnet": false, "largest_spin_moment_within_a_sphere_μB": 0.42}, "ground_state": {"method": "r²SCAN", "program": "dft", "energy_above_hull_meV_per_atom": 64, "magnetic_order": "antiferromagnetic"}, "notes_on_the_results": {"notes": ["In the calculated order, spins are parallel out to 2.65 Å, and opposed in all of the Ir–Ir pairs at 4.12 Å and in none at 4.59 Å. The real crystal's pattern can be another.", "It isn't an altermagnet, since a translation takes one spin's atoms to the other's, which makes the two spins' bands the same at every k-point. None of the orders that were searched is one.", "The remaining notes are on the crystal's structure and ground state.", "DFT often gives a metal weak moments that the real one lacks, so this one's may not be real.", "Spin–orbit coupling takes the ground state's largest spin moment from 0.47 to 0.28 μB."]}}